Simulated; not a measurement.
{"formula": "Nb2Pd4Au3", "space_group": "C2/m", "property": "optical response and colour of a metal", "method": {"name": "r²SCAN", "program": "dft", "known_error": "In our tests on 21 metals, its reflectance near 633 nm missed the measured one by 4 percentage points in the median, but by 19 to 28 in copper, TiN and AuAl₂, and in an earlier test by 38 in VN."}, "notes": ["The spectrum is that of independent particles, without local fields or spin–orbit coupling. The free electrons' damping isn't calculated, but taken as 0.1 eV. The transitions between bands are smeared by 0.1 eV, and their lifetimes, which would smooth peaks and dips, are left out.", "A reflectance is a flat surface's at normal incidence, and the colour is that of its mirror reflection in daylight. They and ε are means over polarisations. The film is free-standing and has that mean ε, and the sunlight is AM1.5G. The sphere is far smaller than the wavelength, and a value for a range is a mean over photon energy. The dip is the lowest clear local minimum from 390 to 750 nm, and its place is only rough.", "r²SCAN puts the filled d bands of Au too high, so any transitions from them begin too low, in a true metal by some tenths of an eV.", "The lowest plasmon is taken as the first energy at which ε₁ rises through zero with an ε₂ under 2, or under 5 if that zero is sharp."], "structure": {"cell": {"a": 8.913, "b": 3.951, "c": 8.618, "beta": 107.64}, "sites": [["Nb", "4i", 0.3305, 0, 0.777], ["Pd", "4i", 0.0009, 0, 0.6775], ["Pd", "4i", 0.332, 0, 0.1076], ["Au", "2a", 0, 0, 0], ["Au", "4i", 0.3313, 0, 0.4404]], "relaxed_in": "r²SCAN", "starting_structure": "a calculated one from the Alexandria database"}, "values": {"unscreened_plasma_energy_of_free_electrons_eV": 2.57, "least_unscreened_plasma_energy_over_polarisations_eV": 2.12, "polarisation_of_plasmon_and_onset": "in the direction in which the crystal conducts best", "lowest_plasmon_eV": null, "interband_onset_eV": null, "reflectance_percent": {"450 nm": 54, "550 nm": 53, "633 nm": 54, "650 nm": 54}, "permittivity_at_633_nm": {"ε1": 8.9, "ε2": 25}, "dip_in_reflectance": {"wavelength_nm": 520, "reflectance_percent": 52}, "interband_ε2": {"0.5 eV": 50, "0.75 eV": 38, "1 eV": 36, "1.25 eV": 32, "1.5 eV": 33, "2 eV": 25, "3 eV": 26, "5 eV": 7.4}, "colour_CIELAB": {"L*": 78, "a*": 1, "b*": -1, "C*": 1}, "sunlight_absorbed_by_an_opaque_piece_percent": 43, "daylight_through_a_10_nm_film_percent": 18, "width_of_hyperbolic_range_eV": 0.0, "absorption_of_a_small_sphere_in_water_um2_per_um3": {"400 to 700 nm": 8.9, "700 to 1350 nm": 3.5}, "mean_interband_ε2_from_800_to_2500_nm": 36}, "ground_state": {"method": "r²SCAN", "program": "dft", "energy_above_hull_meV_per_atom": 16, "magnetic_order": "none"}, "notes_on_the_results": {"notes": ["The free electrons' plasma energy is 2.57 eV (3.0 along b, 2.5 at 9° from c and 2.1 nearly perpendicular to the bc plane). The plasmon is given for light polarised in the direction in which the crystal conducts best. That polarisation's ε₁ first rises through zero at 0.38 eV, but with an ε₂ of 70 that is too damped to count as a plasmon. That polarisation has no plasmon up to 24 eV.", "For light polarised in the direction in which the crystal conducts best, the ε₂ of the transitions between bands is already over 1 at 0.3 eV, the lowest energy that is looked at, so no onset is given.", "At 633 nm, depending on the polarisation, the reflectance runs from 52 to 55%, a contrast of 3 points.", "The absorption of a small sphere of it in water has no strong, clear peak between 0.5 and 5 eV, but rises to 66 μm² per μm³ by 5 eV. The sphere's plasmon needs ε₁ near −3.5 and a small ε₂.", "From 2.96 eV to 3.36 eV, ε₁ is negative for one polarisation and positive for another, and that is the widest of several such stretches. But to count as hyperbolic it has to be larger in size than ε₂ in both, and no such range is 0.05 eV wide. Within that stretch it comes nearest at 3.30 eV, where ε is −2.3 + 25i at 49° from a and 3.5 + 34i at 31° from c."]}, "run_times": {"this_property": ["r²SCAN single point with independent-particle optics (9 atoms, 480 k-points, 240-point k-mesh for the optics, 152 bands, k·p interpolation between the k-points): 52 s on 16 vCPUs (AMD EPYC)."]}}